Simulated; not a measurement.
{"formula": "LaMg6Zn2", "space_group": "P4/mmm", "property": "optical response and colour of a metal", "method": {"name": "r²SCAN", "program": "dft", "known_error": "In our tests on 21 metals, its reflectance near 633 nm missed the measured one by 4 percentage points in the median, but by 19 to 28 in copper, TiN and AuAl₂, and in an earlier test by 38 in VN."}, "notes": ["The spectrum is that of independent particles, without local fields or spin–orbit coupling. The free electrons' damping isn't calculated, but taken as 0.1 eV. The transitions between bands are smeared by 0.1 eV, and their lifetimes, which would smooth peaks and dips, are left out.", "A reflectance is a flat surface's at normal incidence, and the colour is that of its mirror reflection in daylight. They and ε are means over polarisations. The film is free-standing and has that mean ε, and the sunlight is AM1.5G. The sphere is far smaller than the wavelength, and a value for a range is a mean over photon energy.", "r²SCAN misplaces the f levels of La, so the transitions from or to them are unreliable.", "The lowest plasmon is taken as the first energy at which ε₁ rises through zero with an ε₂ under 2, or under 5 if that zero is sharp. The strongest peak of energy loss can lie far higher. Over 8 eV ε₁ often grazes zero, so the plasmon can be many eV wide, and another zero could have counted. Its energy hasn't been tested against measurement."], "values": {"unscreened_plasma_energy_of_free_electrons_eV": 5.1, "least_unscreened_plasma_energy_over_polarisations_eV": 4.68, "polarisation_of_plasmon_and_onset": "across c", "lowest_plasmon_eV": 11.39, "interband_onset_eV": null, "reflectance_percent": {"450 nm": 77, "550 nm": 74, "633 nm": 72, "650 nm": 71}, "permittivity_at_633_nm": {"ε1": -17, "ε2": 25}, "interband_ε2": {"0.5 eV": 83, "0.75 eV": 41, "1 eV": 36, "1.25 eV": 46, "1.5 eV": 38, "2 eV": 23, "3 eV": 6.2, "5 eV": 2.3}, "plasmonic_quality_−ε1/ε2_at_633_nm": 0.7, "colour_CIELAB": {"L*": 89, "a*": 1, "b*": -3, "C*": 3}, "sunlight_absorbed_by_an_opaque_piece_percent": 26, "daylight_through_a_10_nm_film_percent": 18, "width_of_hyperbolic_range_eV": 0.0, "absorption_of_a_small_sphere_in_water_um2_per_um3": {"400 to 700 nm": 10, "700 to 1350 nm": 3.4}, "mean_interband_ε2_from_800_to_2500_nm": 44}, "structure": {"cell": {"a": 4.543, "c": 9.876}, "sites": [["La", "1a", 0, 0, 0], ["Mg", "1b", 0, 0, 0.5], ["Mg", "1d", 0.5, 0.5, 0.5], ["Mg", "4i", 0, 0.5, 0.2799], ["Zn", "2h", 0.5, 0.5, 0.1226]], "relaxed_in": "r²SCAN", "starting_structure": "a calculated one from the Alexandria database"}, "ground_state": {"method": "r²SCAN", "program": "dft", "energy_above_hull_meV_per_atom": 4, "magnetic_order": "none"}, "notes_on_the_results": {"notes": ["The free electrons' plasma energy is 5.10 eV (5.3 across c and 4.7 along c). The plasmon is given for light polarised across c, where the crystal conducts best. With the transitions between bands, the lowest plasmon lies at 11.39 eV, where that polarisation's ε₁ rises through zero and ε₂, with the free electrons' part, is 0.18.", "Up to 8 eV, the mean ε₂ of the transitions between bands has a local peak of 46 at 1.2 eV. For light polarised across c, the ε₂ of the transitions between bands is already over 1 at 0.3 eV, the lowest energy that is looked at, so no onset is given. A clear window, in which it stays under 1 just above the plasmon, is looked for only where the plasmon lies under 5 eV.", "At 633 nm, depending on the polarisation, it reflects 71% across c and 74% along c, a contrast of 3 points.", "The absorption of a small sphere of it in water has no strong, clear peak between 0.5 and 5 eV, but rises to 255 μm² per μm³ by 5 eV. The sphere's plasmon needs ε₁ near −3.5 and a small ε₂.", "From 1.07 eV to 1.18 eV, ε₁ is negative for one polarisation and positive for another. But to count as hyperbolic it has to be larger in size than ε₂ in both, and no such range is 0.05 eV wide. Within that stretch it comes nearest at 1.12 eV, where ε is −13 + 43i across c and 3.9 + 49i along c."]}, "run_times": {"this_property": ["r²SCAN single point with independent-particle optics (9 atoms, 294 k-points, 147-point k-mesh for the optics, 120 bands, k·p interpolation between the k-points): 61 s on 4 vCPUs (AMD EPYC)."]}}